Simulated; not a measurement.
{"formula": "TaRuIrPt", "space_group": "Pmmm", "property": "Mössbauer parameters", "of": {"nucleus": "99Ru"}, "method": {"name": "r²SCAN", "program": "dft", "known_error": "In our tests its isomer shifts missed 11 measured ones by 0.06 mm/s on average, of a range of 1.9."}, "notes": ["The parameters are for atoms at rest. Velocities are for the γ ray of 89.4 keV. The coupling is eQVzz, for the excited level's tabulated quadrupole moment Q of +231 mb (Stone, IAEA, INDC(NDS)-0833, 2021).", "The isomer shift is against Ru metal, from the density at the nucleus by a straight line that is fitted to the measured shifts of 11 sites. Four of those are complex ions, which we calculated in salts of our own choice. We haven't compared this nucleus's calculated couplings with measured ones.", "Spin–orbit coupling is left out, which can move the gradients at and beside Ta, Ir and Pt. In our tests it moved some heavy elements' by next to nothing, and Bi's in Bi₂Se₃ by over half.", "Where the asymmetry is near 1, the signs and Vzz's axis say little."], "structure": {"cell": {"a": 3.826, "b": 3.909, "c": 3.974}, "sites": [["Ta", "1a", 0, 0, 0], ["Ru", "1f", 0.5, 0.5, 0], ["Ir", "1d", 0.5, 0, 0.5], ["Pt", "1g", 0, 0.5, 0.5]], "relaxed_in": "r²SCAN", "starting_structure": "a calculated one from the Alexandria database"}, "values": {"sites": {"Ru": {"isomer_shift_mm_per_s": -0.2, "quadrupole_coupling_mm_per_s": -0.17, "Vzz_1e21_V_per_m2": -2.23, "asymmetry": 0.92, "Vzz_axis": "along c"}}}, "ground_state": {"method": "r²SCAN", "program": "dft", "energy_above_hull_meV_per_atom": 1, "magnetic_order": "none"}, "notes_on_the_results": {"notes": ["By Löwdin's projections, Ru's d orbitals hold 7.34 electrons, and dxy + dx²−y² − (dxz + dyz)/2 − dz² is +0.05, with z along the axis of Vzz. These counts move charge from anions to cations, so they compare only between sites with like neighbours, and to about 0.03 electron. A positive imbalance makes Vzz more positive, but uneven p orbitals, which aren't counted, often outweigh it."]}, "run_times": {"this_property": ["r²SCAN single point with electric field gradients, 2 runs (4 atoms): 15 s (6,656 k-points) and 30 s (16,758 k-points) on 16 vCPUs (AMD EPYC).", "r²SCAN single point (4 atoms, 3,456 k-points): 39 s on 4 vCPUs (AMD EPYC).", "Together these used 15 vCPU-minutes."]}}